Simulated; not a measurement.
{"formula": "Ca12PtZn6", "space_group": "Im-3", "property": "optical response and colour of a metal", "method": {"name": "r²SCAN", "program": "dft", "known_error": "In our tests on 21 metals, its reflectance near 633 nm missed the measured one by 4 percentage points in the median, but by 19 to 28 in copper, TiN and AuAl₂, and in an earlier test by 38 in VN."}, "notes": ["The spectrum is that of independent particles, without local fields or spin–orbit coupling. The free electrons' damping isn't calculated, but taken as 0.1 eV. The transitions between bands are smeared by 0.1 eV, and their lifetimes, which would smooth peaks and dips, are left out.", "A reflectance is a flat surface's at normal incidence, and the colour is that of its mirror reflection in daylight. They and ε are means over polarisations. The film is free-standing and has that mean ε, and the sunlight is AM1.5G. The sphere is far smaller than the wavelength, and a value for a range is a mean over photon energy.", "The lowest plasmon is taken as the first energy at which ε₁ rises through zero with an ε₂ under 2, or under 5 if that zero is sharp. The strongest peak of energy loss can lie far higher. Over 8 eV ε₁ often grazes zero, so the plasmon can be many eV wide, and another zero could have counted. Its energy hasn't been tested against measurement."], "values": {"unscreened_plasma_energy_of_free_electrons_eV": 2.34, "lowest_plasmon_eV": 10.05, "interband_onset_eV": null, "reflectance_percent": {"450 nm": 58, "550 nm": 64, "633 nm": 69, "650 nm": 70}, "permittivity_at_633_nm": {"ε1": -9.3, "ε2": 8.0}, "interband_ε2": {"0.5 eV": 100, "0.75 eV": 50, "1 eV": 28, "1.25 eV": 18, "1.5 eV": 16, "2 eV": 7.7, "3 eV": 3.5, "5 eV": 2.7}, "plasmonic_quality_−ε1/ε2_at_633_nm": 1.2, "colour_CIELAB": {"L*": 84, "a*": 2, "b*": 5, "C*": 6}, "sunlight_absorbed_by_an_opaque_piece_percent": 31, "daylight_through_a_10_nm_film_percent": 47, "absorption_of_a_small_sphere_in_water_um2_per_um3": {"400 to 700 nm": 44, "700 to 1350 nm": 5.6}, "mean_interband_ε2_from_800_to_2500_nm": 36}, "structure": {"cell": {"a": 10.306}, "sites": [["Ca", "24g", 0, 0.1813, 0.2867], ["Pt", "2a", 0, 0, 0], ["Zn", "12e", 0.1228, 0, 0.5]], "relaxed_in": "r²SCAN", "starting_structure": "a calculated one from the Alexandria database"}, "ground_state": {"method": "r²SCAN", "program": "dft", "energy_above_hull_meV_per_atom": 104, "magnetic_order": "none"}, "notes_on_the_results": {"notes": ["The mean ε₁ first rises through zero at 3.90 eV, but with an ε₂ of 2.8 that is too damped to count as a plasmon. With such a loss a zero counts only if its width is under a fifth of its energy, and this one's width is 0.97 eV. The lowest zero that is sharp, or has little loss, is the plasmon at 10.05 eV.", "Up to 8 eV, the mean ε₂ of the transitions between bands has local peaks of 4.2 at 4.2 eV and 3.5 at 5.8 eV. It is already over 1 at 0.3 eV, the lowest energy that is looked at, so no onset is given. A clear window, in which it stays under 1 just above the plasmon, is looked for only where the plasmon lies under 5 eV.", "Between 0.5 and 5 eV, a small sphere of it in water absorbs with its most prominent peak at 3.16 eV, where its cross-section for each volume is 106 μm² per μm³ and ε is −2.9 + 3.1i. The sphere's plasmon needs ε₁ near −3.5 and a small ε₂."]}, "run_times": {"this_property": ["r²SCAN single point with independent-particle optics (19 atoms, 5×5×5 k-mesh, 319 bands, k·p interpolation between the k-points): 2.8 min on 4 vCPUs (Intel Xeon)."]}}